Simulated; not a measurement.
{"formula": "BaIrP", "space_group": "P2_13", "property": "Seebeck coefficient against doping and temperature", "of": {"carriers": "holes"}, "method": {"name": "Boltzmann equation at a constant relaxation time, on HSE06's bands with spin–orbit coupling, as our own script fitted them to its levels and r²SCAN's", "program": "The DFT code and BoltzTraP2 26.3.1", "known_error": "In our tests on five undoped semimetals at 300 K, it had the wrong sign in two, and missed the measured coefficients by 8 to 79 μV/K, while it gave another, Fe₂VAl, a false gap of about 1 eV. In later tests with the DFT code on ScAs and WSi₂, whose bands overlap by over 1 eV, it had the right signs, and missed their small coefficients by up to 7 μV/K. Our only test on a doped crystal whose bands overlap by over 0.1 eV in r²SCAN was Cu₃SbSe₄, which is really a semiconductor, and there it missed measured coefficients by up to 370 μV/K."}, "notes": ["BoltzTraP2 interpolated the bands from 588 k-points that symmetry leaves distinct, and misses further points near the edges by about 4 meV.", "Each mass is that of one parabolic band with as many holes and the same conductivity or Seebeck coefficient. Those are of the holes alone, and count the undoped crystal's own among them.", "While one sign of carrier conducts, the coefficient depends on how the relaxation time changes with energy, and not on its length. The second set of values has scattering in proportion to the density of states, which in doped crystals missed measurements by more, nearly always falling short, and sometimes had the wrong sign. Among undoped semimetals it had the measured sign in CoSi, NbP, NbAs, TaAs and ScAs, but on r²SCAN's bands not in Fe₂VAl.", "Doping only moves the Fermi level in the static crystal's bands, which is crude at 10²¹ per cm³. Phonon drag and polarons are left out, and whether the crystal can be so doped or so heated isn't calculated.", "The remaining notes are on the crystal's structure and ground state.", "A real form can lie above another if it is made at high pressure or temperature. DFT can also misrank two forms, as r²SCAN puts rutile above anatase, and hcp Co above bcc."], "caution": "Some of these results are doubtful; see the notes after them.", "values": {"net_doping_per_cm3": [1e+18, 1e+19, 1e+20, 1e+21], "seebeck_coefficient_microvolt_per_K": {"300 K": [6, 6, 5, 4], "600 K": [9, 9, 9, 10], "900 K": [11, 11, 11, 14]}, "seebeck_coefficient_with_scattering_by_density_of_states_microvolt_per_K": {"300 K": [-11, -11, -12, -12], "600 K": [-22, -22, -22, -17], "900 K": [-35, -35, -34, -28]}, "conductivity_over_relaxation_time_1e18_per_ohm_m_s": {"300 K": [110, 110, 110, 120], "600 K": [110, 110, 110, 120], "900 K": [110, 110, 110, 120]}, "undoped_seebeck_coefficient_microvolt_per_K": {"300 K": 6, "600 K": 9, "900 K": 11}, "undoped_seebeck_coefficient_with_scattering_by_density_of_states_microvolt_per_K": {"300 K": -11, "600 K": -22, "900 K": -35}, "undoped_conductivity_over_relaxation_time_1e18_per_ohm_m_s": {"300 K": 110, "600 K": 110, "900 K": 110}, "undoped_carriers_of_each_sign_per_cm3": {"300 K": 1.2e+21, "600 K": 1.2e+21, "900 K": 1.2e+21}, "fermi_level_below_the_valence_band_top_eV": {"300 K": [0.44, 0.45, 0.45, 0.53], "600 K": [0.44, 0.44, 0.45, 0.53], "900 K": [0.43, 0.43, 0.44, 0.52]}, "conductivity_mass_in_electron_masses": {"300 K": [0.56, 0.56, 0.56, 0.58], "600 K": [0.56, 0.56, 0.57, 0.6], "900 K": [0.58, 0.58, 0.59, 0.63]}, "seebeck_mass_in_electron_masses": {"300 K": [1.2, 1.2, 1.2, 1.3], "600 K": [1.2, 1.2, 1.2, 1.2], "900 K": [1.1, 1.1, 1.1, 1.1]}, "highest_power_factor_over_relaxation_time_1e10_W_per_m_K2_s": {"300 K": 0.35, "600 K": 1.3, "900 K": 2.3}, "doping_at_that_power_factor_per_cm3": {"300 K": 1e+17, "600 K": 1e+21, "900 K": 1e+21}, "seebeck_coefficient_at_that_power_factor_microvolt_per_K": {"300 K": 6, "600 K": 10, "900 K": 14}, "overlap_of_these_bands_eV": 0.72}, "structure": {"cell": {"a": 6.501}, "sites": [["Ba", "4a", 0.1203, 0.1203, 0.1203], ["Ir", "4a", 0.8475, 0.8475, 0.8475], ["P", "4a", 0.4029, 0.4029, 0.4029]], "relaxed_in": "r²SCAN", "starting_structure": "a calculated one from the Materials Project"}, "ground_state": {"method": "r²SCAN", "program": "dft", "energy_above_hull_meV_per_atom": 19, "magnetic_order": "none"}, "notes_on_the_results": {"notes": ["The bands are r²SCAN's, corrected by a fit to HSE06's own levels at 46 k-points. Near the edges the fit misses a point that is left out of it by about 8 meV, on average.", "The bands have an overlap of 0.72 eV, against an overlap of 0.72 eV in r²SCAN with spin–orbit coupling. A narrow gap or an overlap can change much with the method, and these results with it.", "Within 0.3 eV of their top, the valence bands have maxima at R (one valley) and at a point near k = (0.45, 0.45, 0.45) (8 valleys, with one spin, 0.17 eV lower). Here k is in the reciprocal axes of the conventional cell. Valleys with a barrier of under 15 meV between them count as one. Where the coupling parts the spins, a valley that is named for a point may lie beside it.", "If the real crystal has a gap, even HSE06 may leave it too narrow or closed, since the structure was relaxed without one, which can move the bonds that set it.", "The undoped crystal's own electrons and holes change the coefficient by 10 μV/K or more up to 10²¹ per cm³ at 300 K, up to 10²¹ at 600 K and up to 10²¹ at 900 K, and the second set's often at heavier doping and lower temperature too. Those values hang on the overlap, and on giving electrons and holes the same relaxation time.", "The undoped values hang on the overlap, and the coefficient above all on the assumption that electrons and holes have the same relaxation time. At 300, 600 and 900 K the two sets disagree even in its sign, so the bands alone don't settle it.", "The highest power factor is sought among the dopings of 10¹⁷ to 10²¹ per cm³ that give the coefficient the carriers' own sign, and leave the Fermi level within 0.5 eV of the overlap. At 300, 600 and 900 K it is still rising at one of those limits. At 300, 600 and 900 K its coefficient is under 100 μV/K in size, so the carriers' own conduction of heat would leave a poor thermoelectric.", "The remaining notes are on the crystal's structure and ground state.", "The crystal lies 19 meV per atom above another structure of this formula, one built by analogy with a form of BaPdP, in space group Cmce."]}, "run_times": {"this_property": ["r²SCAN+SOC single point with band energies, 12 runs (12 atoms, 250 k-points): from 22 s (bands at 4 k-points) to 72 s (bands at 85 k-points) on 16 vCPUs (AMD EPYC), summing to 11 min.", "Gaussian-process model of a hybrid's correction to the bands, 4 runs: 2 to 3 s each on 4 vCPUs (Intel Xeon), summing to 9 s.", "HSE06+SOC single point with band energies, 4 runs (12 atoms, 3×3×3 k-mesh, light settings): from 7.1 min (bands at 9 k-points) to 11 min (bands at 12 k-points) on 32 vCPUs (AMD EPYC), summing to 38 min.", "BoltzTraP2, band interpolation and Boltzmann transport (12 atoms, 20 bands, 588 irreducible k-points): 9 s on 4 vCPUs (Intel Xeon).", "BoltzTraP2, band interpolation and search for valleys (12 atoms, 20 bands, 588 irreducible k-points): 8 s on 4 vCPUs (Intel Xeon).", "Together these used 23 vCPU-hours."]}}